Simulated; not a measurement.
{"formula": "SrCa6Mg6", "space_group": "Immm", "property": "relaxed structure and formation energy", "method": {"name": "r²SCAN", "program": "dft", "known_error": "On alloys and other crystals with few anions or none in our tests, it missed measured formation enthalpies by 0.05 eV per atom and volumes by 1.5% on average. Its competing phases and elements may have used any of our builds. Put on one zero, their energies agreed within 0.13 meV per atom in nine of ten, but about one magnetic run in fifty ended in another state."}, "notes": ["A learned potential took the relaxation's first steps, and DFT finished it. No distortion of lower symmetry was looked for, except any that an order of spins or orbitals brings, so the crystal may be unstable against one.", "The hull is built from a list of measured and predicted phases of these elements, in the same method. Most of those were relaxed by a learned potential and then loosely by DFT, which in a few left the potential's cell as it was.", "The states at the Fermi level are averaged over about 0.1 eV.", "A label such as Ca1 counts that element's sites, in the structure's order.", "The formation energy is relative to fcc Sr (ferromagnetic in r²SCAN, unlike the real metal; the moments lower that metal by about 8 meV per Sr atom), fcc Ca and hcp Mg.", "Our list of phases has no other structure of this formula, so none was compared."], "structure": {"cell": {"a": 6.556, "b": 11.514, "c": 11.649}, "sites": [["Sr", "2a", 0, 0, 0], ["Ca", "4g", 0, 0.347, 0], ["Ca", "4h", 0, 0.3147, 0.5], ["Ca", "4i", 0, 0, 0.34], ["Mg", "4j", 0.5, 0, 0.2321], ["Mg", "8k", 0.25, 0.25, 0.25]], "relaxed_in": "r²SCAN", "before_relaxation": {"source": "a calculated one from the Alexandria database", "space_group": "Immm", "cell": {"a": 6.567, "b": 11.441, "c": 11.631}, "sites": [["Sr", "2a", 0, 0, 0], ["Ca", "4g", 0, 0.3462, 0], ["Ca", "4h", 0, 0.314, 0.5], ["Ca", "4i", 0, 0, 0.3414], ["Mg", "4j", 0.5, 0, 0.2327], ["Mg", "8k", 0.25, 0.25, 0.25]]}}, "values": {"formation_energy_eV_per_atom": -0.039, "energy_above_hull_meV_per_atom": 54, "cohesive_energy_eV_per_atom": 1.93, "band_gap_eV": 0.0, "states_at_fermi_level_per_eV_per_atom": 0.8, "unenhanced_sommerfeld_coefficient_mJ_per_K2_per_mol_of_atoms": 1.9, "density_g_per_cm3": 1.79, "volume_Å3_per_atom": 33.82, "magnetic_order": "none", "dimensions_of_bonding": 3, "is_polar": false, "nearest_neighbours_Å": {"Mg–Mg": 3.28, "Ca–Mg": 3.42, "Sr–Ca": 3.91}, "neighbours": {"Sr": "8 Ca (4 at 3.91, 2 at 3.96 and 2 at 4.00 Å) and 4 Mg at 4.25 Å", "Ca1": "6 Mg (4 at 3.52 and 2 at 3.58 Å), 7 Ca (1 at 3.52, 2 at 3.77 and 4 at 4.16 Å) and 1 Sr at 4.00 Å", "Ca2": "6 Mg (4 at 3.42 and 2 at 3.44 Å), 5 Ca (2 at 3.77, 2 at 4.07 and 1 at 4.27 Å) and 2 Sr at 3.91 Å", "Ca3": "6 Mg (4 at 3.47 and 2 at 3.51 Å), 7 Ca (1 at 3.73, 2 at 4.07 and 4 at 4.16 Å) and 1 Sr at 3.96 Å", "Mg1": "4 Mg at 3.32 Å, 6 Ca (2 at 3.44, 2 at 3.51 and 2 at 3.58 Å) and 2 Sr at 4.25 Å [distorted icosahedron]", "Mg2": "4 Mg (2 at 3.28 and 2 at 3.32 Å) and 6 Ca (2 at 3.42, 2 at 3.47 and 2 at 3.52 Å)"}, "lowest_mixture_of_other_formulas": [{"formula": "CaMg2", "space_group": "P6_3/mmc", "share_of_atoms": 0.692, "formation_energy_eV_per_atom": -0.131, "structure_is_from": "the Materials Project"}, {"formula": "Ca", "share_of_atoms": 0.192}, {"formula": "Sr2Ca", "space_group": "P-3m1", "share_of_atoms": 0.115, "formation_energy_eV_per_atom": -0.01, "structure_is_from": "our own calculations"}], "energy_above_that_mixture_meV_per_atom": 54}, "notes_on_the_results": {"notes": ["Weak moments appear on a coarse mesh of k-points, but not on the finest."]}, "run_times": {"relaxation_and_ground_state": ["The learned potential PET-MAD, first guess at the structure, which DFT may not use (13 atoms): 18 s on 4 vCPUs (AMD EPYC).", "r²SCAN single point, 2 runs (13 atoms): 12 s (81 k-points, light settings) and 27 s (24 k-points, spin-polarised) on 4 vCPUs (AMD EPYC).", "r²SCAN single point, 11 runs (spin-polarised): from 10 s (13 atoms, 81 k-points, light settings) to 45 s (13 atoms, 256 k-points) on 16 vCPUs (AMD EPYC), summing to 3.9 min.", "r²SCAN relaxation, 2 runs (13 atoms, 4 steps): 18 s (256 k-points) and 27 s (96 k-points, spin-polarised) on 16 vCPUs (AMD EPYC).", "r²SCAN single point with band energies (13 atoms, 96 k-points, bands at 108 k-points): 14 s on 16 vCPUs (AMD EPYC).", "Together these used 81 vCPU-minutes."]}}